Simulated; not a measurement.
{"step": "Si• + HF → Si–F + H", "site": "a dangling bond on Si, backed by three Si", "place": "0.5 Å into the Si from interface 2, the lower (001) face of Si under Al₂O₃", "stack": "Al₂O₃ on Si(001)", "series": ["a molecule that passivates one dangling bond and frees an H atom (at H126, a dangling bond on Si, backed by three Si) in a stack of Al₂O₃ on Si(001), by the molecule", "the step X• + HF → X–F + H (X is the site's own atom), at the dangling bonds in a stack of Al₂O₃ on Si(001)"], "model": "The clean cell has 255 atoms and is 10.9 × 10.9 Å in the plane. It repeats 17 Å of Si and 15 Å of amorphous Al₂O₃, with no vacuum. The cell is a periodic stack of 17 Å of Si(001), at its own r²SCAN lattice in the plane, and 15 Å of amorphous Al₂O₃, of about 3.2 g/cm³. The channel's two faces have 24 Si–O and 4 Si–H bonds, and 2 Si–Si between their own atoms. The film has just enough oxygen to close every shell. The learned potentials NEP89 and PET-MAD melted the film and cooled it over about 110 ps, with restraints that kept the faces' chosen bonds, the layers and a small dipole, and kept it from crystallising. It was chosen from several such quenches for a clean gap and a weak field in the channel, in r²SCAN. r²SCAN made and undid 12 defects in it, to let it settle, and relaxed its atoms and its period. A real interface has many local structures, and this is only one model. The disorder of so small a cell leaves a built-in field of about 0.7 V/nm in the film, in HSE06, which shifts its levels with depth.", "method": "Plane-wave PAW DFT in our DFT code, with waves that fade out about a cutoff of 510 eV and end at 561, the one k-point (¼, ¼, ¼) and 0.01 eV of Gaussian smearing. A model of springs sketched routes for this step, with its possible partners and the sides from which they meet. PET-MAD and another learned potential followed those, and proposed 7 routes. The meta-GGA r²SCAN took a single point at each one's top, and relaxed the ends of the lowest 5, with all atoms free in a fixed lattice. It ran a climbing-image nudged elastic band of five inner images on 3 of them, and the one with about the lowest top is given, with a preference for the named bonds and for low ends. The screened hybrid HSE06 then relaxed that route's ends and band again. The values in the double range-separated hybrid HISS and the long-range corrected hybrid LC-ωPBE are single points on HSE06's structures. The values in r²SCAN+rVV10 and the GGA RPBE are single points on r²SCAN's structures. The periodic images of each stage's fitted dipole are removed by this study's own model of layered dielectrics. Every functional's start, top and end were solved with a search for lower electronic states. This is one step at one site of one model, and another mechanism can be lower. The energies have no vibrations, tunnelling or temperature.", "known_errors": "Against 10 measured activation energies of H₂'s reaction with dangling bonds and of the H's loss, with zero-point terms, HSE06 was 0.35 eV off on average (16% of their size). That missed our marks, but beat predicting no change between like cases. The others' mean misses were: HISS 0.36 eV (17%), r²SCAN 0.39 eV (18%). At the Si and Ge of a channel, its barriers counted from H₂ in the gas were on average 0.33 eV too low (21%), and its energies to free an H atom 0.48 eV too high (18%). Some of the measured barriers count from H₂ dissolved in the oxide, which could move that first error by 0.1 eV (6%) either way. Those are all in Si, SiGe, SiC or SiO₂, and no other material's, passivant's or step's energy was checked. In 162 cases drawn at random, a wider search from another seed found a top over 0.1 eV lower in r²SCAN for 11, by up to 1.05 eV (65% of its barrier). In 124 cases, VASP's r²SCAN barrier on the same structures differed by 0.01 eV on average (0.9%). A site alone was relaxed once from the clean stack's structure, with no search for lower forms. ", "notes": ["In HSE06 and r²SCAN the H that is given off ends bonded to Si8, and not as a free atom.", "In HSE06 and r²SCAN the program warned that an end may lie above its minimum, which would make the barrier from it too low.", "In HSE06 the path passes a well of at least 0.31 eV, so it is more than one step, and only one of its tops was climbed.", "In HSE06 the path dips at least 0.11 eV under its start on that side of the top, so the barrier from that dip is higher.", "In HSE06 the path dips at least 0.24 eV under its end on that side of the top, so the barrier from that dip is higher.", "In r²SCAN the path passes a well of at least 0.26 eV, so it is more than one step, and only one of its tops was climbed.", "In r²SCAN the path dips at least 0.26 eV under its end on that side of the top, so the barrier from that dip is higher.", "In r²SCAN another route's end, with the products placed otherwise, lies 0.13 eV under this one's, so the barrier from there is that much higher.", "HSE06's band came to another top than r²SCAN's, with an atom over 0.7 Å away. So their barriers differ by the route as well as by the functional, and the top's vibrations aren't those of HSE06's.", "An H lies between its bonds at only one of HSE06's and r²SCAN's tops. So r²SCAN's zero-point terms may not suit the hybrids' barriers, and neither the hybrids' rates nor an isotope ratio is given."], "conventions": "The reaction energy is the end's less the start's. Each is this route's own local minimum, with the reactants or the products side by side, and their lowest form can lie well under it. Atoms keep their numbers in the clean stack, but for added ones and the site's own H, which follow those, and z runs across the layers. Each near atom is given in one periodic image, so a bond may cross the cell's edge. An IAO charge is an atom's charge in our DFT code's intrinsic atomic orbitals.", "bonds_in_HSE06": {"broken": ["F256–H257"], "formed": ["Si8–F256", "Si8–H257"]}, "barrier_eV": {"HSE06": 0.55, "HISS": 0.62, "LC-ωPBE": 0.8, "r²SCAN": 0.28, "r²SCAN+rVV10": 0.27, "RPBE": 0.23}, "reverse_barrier_eV": {"HSE06": 0.68, "HISS": 0.73, "LC-ωPBE": 0.91, "r²SCAN": 0.48, "r²SCAN+rVV10": 0.45, "RPBE": 0.53}, "reaction_energy_eV": {"HSE06": -0.12, "HISS": -0.1, "LC-ωPBE": -0.11, "r²SCAN": -0.21, "r²SCAN+rVV10": -0.18, "RPBE": -0.3}, "eV over the neutral dangling bond alone and HF in the gas": {"start": {"HSE06": -0.24, "HISS": -0.28, "LC-ωPBE": -0.24, "r²SCAN": -0.42, "r²SCAN+rVV10": -0.58, "RPBE": 0.1}, "top": {"HSE06": 0.31, "HISS": 0.35, "LC-ωPBE": 0.56, "r²SCAN": -0.15, "r²SCAN+rVV10": -0.31, "RPBE": 0.33}, "end": {"HSE06": -0.37, "HISS": -0.38, "LC-ωPBE": -0.35, "r²SCAN": -0.63, "r²SCAN+rVV10": -0.76, "RPBE": -0.2}}, "eV over the neutral passivated site alone and a free H atom": {"start": {"HSE06": -0.42, "HISS": -0.36, "LC-ωPBE": -0.26, "r²SCAN": -0.53, "r²SCAN+rVV10": -0.61, "RPBE": -0.25}, "top": {"HSE06": 0.13, "HISS": 0.26, "LC-ωPBE": 0.53, "r²SCAN": -0.25, "r²SCAN+rVV10": -0.35, "RPBE": -0.02}, "end": {"HSE06": -0.55, "HISS": -0.46, "LC-ωPBE": -0.37, "r²SCAN": -0.73, "r²SCAN+rVV10": -0.79, "RPBE": -0.55}}, "reaction_energy_between_the_separated_parts_eV": {"HSE06": 0.18, "HISS": 0.08, "LC-ωPBE": 0.03, "r²SCAN": 0.1, "r²SCAN+rVV10": 0.03, "RPBE": 0.35}, "agreement_of_the_functionals": {"all_give_the_reaction_energy_one_sign": true}, "paths": {"HSE06": {"distance_along_it_angstrom": [0.0, 2.98, 4.85, 7.02, 8.77, 10.85, 13.37], "uncorrected_energy_eV": [0.0, 0.06, 0.2, -0.11, 0.67, -0.36, -0.12], "lengths_angstrom": {"Si8–F256": [2.71, 2.69, 3.03, 3.05, 2.16, 1.64, 1.62], "Si8–H257": [3.2, 3.07, 2.15, 1.53, 1.48, 1.49, 1.63], "F256–H257": [0.98, 0.97, 0.95, 1.53, 2.32, 2.41, 2.33]}}, "r²SCAN": {"distance_along_it_angstrom": [0.0, 3.14, 5.03, 7.26, 8.84, 10.98, 13.34], "uncorrected_energy_eV": [0.0, 0.08, 0.16, 0.31, -0.44, -0.46, -0.2], "lengths_angstrom": {"Si8–F256": [2.76, 2.71, 3.01, 2.96, 2.75, 1.65, 1.63], "Si8–H257": [3.18, 3.05, 2.15, 1.91, 1.49, 1.49, 1.57], "F256–H257": [0.99, 0.97, 0.97, 1.06, 2.25, 2.4, 2.31]}}}, "hydrogen's_vibrations_in_r²SCAN": {"moving_atoms_with_all_others_held": ["H257"], "harmonic_modes_per_cm": {"start": [969, 1146, 2541], "top": [569, 682, 1016], "end": [636, 755, 1638]}, "note": "The top's unstable mode needs atoms that are held here, so it isn't among these, and the top's zero-point term keeps a mode too many.", "zero_point_energy_to_add_eV": {"barrier": {"H": -0.148, "D": -0.105}, "reverse_barrier": {"H": -0.047, "D": -0.033}, "reaction_energy": {"H": -0.101, "D": -0.071}}}, "electrons_in_HSE06": {"gap of Si, eV": 1.13, "start": {"iao_charges": {"F256": -0.5, "H257": 0.43, "Si8": -0.01}, "hirshfeld_spins": {"Si8": 0.54}, "localised orbitals over the valence edge of Si": [{"eV": 0.06, "spin": "up", "filling": 1.0, "largest_shares": {"Si8": 0.4, "Si15": 0.07}}, {"eV": 1.43, "spin": "down", "filling": 0.0, "largest_shares": {"Si8": 0.18, "Si15": 0.03, "Si16": 0.03}}]}, "top": {"iao_charges": {"F256": -0.56, "H257": -0.04, "Si8": 0.33}, "hirshfeld_spins": {"Si15": 0.24, "Si8": 0.18, "Si23": 0.04}, "localised orbitals over the valence edge of Si": [{"eV": -0.24, "spin": "down", "filling": 0.0, "largest_shares": {"Si15": 0.22, "Si8": 0.14, "H257": 0.05, "Si23": 0.04}}]}, "end": {"iao_charges": {"F256": -0.54, "H257": -0.1, "Si8": 0.65}, "hirshfeld_spins": {"Si8": 0.17, "Si5": 0.17, "H257": 0.14, "Si16": 0.1}, "localised orbitals over the valence edge of Si": [{"eV": 0.12, "spin": "up", "filling": 1.0, "largest_shares": {"H257": 0.15, "Si5": 0.12, "Si8": 0.11, "Si16": 0.1}}, {"eV": 1.19, "spin": "down", "filling": 0.0, "largest_shares": {"H257": 0.13, "Si5": 0.12, "Si8": 0.11, "Si16": 0.08}}]}}, "ends_in_HSE06": {"start": [{"atom": "F256", "bonds_angstrom": {"H257": 0.985}}, {"atom": "H257", "bonds_angstrom": {"F256": 0.985}}, {"atom": "Si8", "bonds_angstrom": {"Si15": 2.321, "Si16": 2.328, "Si5": 2.384}, "bond_angles_degrees": [108.8, 109.2, 112.8]}], "end": [{"atom": "F256", "bonds_angstrom": {"Si8": 1.618}}, {"atom": "H257", "bonds_angstrom": {"Si8": 1.629}}, {"atom": "Si8", "bonds_angstrom": {"F256": 1.618, "H257": 1.629, "Si15": 2.333, "Si16": 2.405}, "bond_angles_degrees": [79.9, 91.9, 104.5, 109.5, 119.6, 152.4]}]}, "near_atoms_in_HSE06_angstrom": {"start": {"H257": [1.52, 1.55, -1.27], "Si8": [-0.57, 1.3, 1.14], "F256": [0.63, 1.96, -1.2], "Si15": [-1.48, -0.52, 2.25], "O121": [2.02, -1.74, -0.38], "O184": [1.19, -0.89, -3.08], "Si16": [1.24, 2.24, 2.26], "O125": [-2.77, -2.22, -0.51], "Si7": [-3.15, -1.57, 0.91], "O203": [2.86, 1.01, -1.64], "Si5": [-2.27, 2.96, 0.87], "O246": [-1.01, 0.52, -3.89], "Al150": [2.34, 0.4, -3.16], "Al218": [-0.07, 2.0, -4.22], "O123": [-2.6, 3.14, -0.7], "O118": [-4.23, -0.42, 0.51], "O223": [1.69, 1.96, -3.77], "O119": [3.07, 3.62, -0.48], "Si1": [2.44, 3.89, 1.06], "Si23": [-2.75, 0.81, 3.74], "Al163": [3.97, 2.22, -1.18], "O215": [-1.24, 3.13, -3.37], "Al160": [-2.81, 2.98, -2.43], "Si22": [-0.05, 3.57, 3.72], "Si12": [-3.99, 2.21, 2.34], "Si4": [-5.24, 0.74, 1.07], "O122": [5.17, 1.69, -0.14], "Al151": [3.03, 3.13, -3.87]}, "top, those over 0.1 Å from the start": {"H257": [0.0, 0.0, 0.0], "Si8": [-0.38, 1.31, 0.59], "F256": [-0.07, 1.77, -1.5], "O121": [1.96, -1.86, -0.37], "O184": [1.16, -0.86, -2.9], "Si16": [1.24, 2.18, 2.12], "O125": [-2.71, -2.12, -0.58], "Si7": [-3.12, -1.5, 0.84], "O203": [3.31, 0.7, -1.58], "Si5": [-2.26, 2.9, 0.78], "O246": [-1.22, 0.36, -3.59], "Al150": [2.44, 0.31, -2.96], "Al218": [-0.11, 1.75, -3.46], "O223": [1.72, 1.9, -3.46], "O119": [2.98, 3.53, -0.55], "Si22": [-0.02, 3.5, 3.64], "O122": [5.2, 1.91, 0.03]}, "end, those over 0.1 Å from the start": {"H257": [-2.12, 1.21, 0.44], "Si8": [-0.59, 1.23, 1.0], "F256": [0.01, 0.96, -0.47], "O203": [3.19, 0.83, -1.7], "O123": [-2.56, 3.26, -0.7], "O223": [1.66, 1.96, -3.61], "O122": [5.21, 1.82, -0.04]}}, "other_routes_in_r²SCAN": ["Its top lies 0.02 eV under the given one's, and in it Si8–Si16 also breaks.", "Its top lies 0.12 eV over the given one's."], "run_times": ["r²SCAN relaxation in our DFT code (255 atoms): 63 s on 16 vCPUs (AMD EPYC).", "r²SCAN single point with a search for lower states in our DFT code, 6 runs (254 to 256 atoms): 123 to 1,105 s each on 16 vCPUs (AMD EPYC, Intel Xeon, Intel Xeon 6975P-C).", "sketches of the reaction's routes from a model of springs: 3 s on 2 vCPUs (Intel Xeon).", "searches for saddles and their ends with a learned potential, and not DFT (256 atoms): 45 s on one shared H100.", "r²SCAN single point in our DFT code, 7 runs (256 atoms): 66 to 404 s each on 16 vCPUs (AMD EPYC, AMD EPYC 9755).", "r²SCAN relaxation of a reaction's end in our DFT code, 16 runs (254 to 256 atoms): 118 to 712 s each on 16 vCPUs (AMD EPYC, AMD EPYC 9755, Intel Xeon).", "search of the reaction's routes with the learned potential PET-MAD (256 atoms): 856 s on 16 vCPUs (AMD EPYC).", "r²SCAN elastic band in our DFT code, 3 runs (256 atoms): 3,982 to 7,866 s each on 16 vCPUs (Intel Xeon).", "r²SCAN relaxation of a reaction's end in our DFT code, 2 runs (255 to 256 atoms): 10 to 14 s each on one H100.", "HSE06 relaxation in our DFT code (255 atoms): 289 s on 16 vCPUs (AMD EPYC).", "HSE06 single point with a search for lower states in our DFT code (255 atoms): 433 s on 32 vCPUs (AMD EPYC).", "HSE06 relaxation of a reaction's end in our DFT code, 2 runs (256 atoms): 26 to 29 s each on one H100.", "HSE06 elastic band in our DFT code (256 atoms): 439 s on one H100.", "HSE06 single point with a search for lower states in our DFT code, 4 runs (255 to 256 atoms): 33 to 51 s each on one H100.", "HSE06 relaxation of a reaction's end in our DFT code (254 atoms): 18 s on one H200.", "HSE06 single point with a search for lower states in our DFT code (254 atoms): 29 s on one H200.", "HSE06 relaxation of a reaction's end in our DFT code (255 atoms): 562 s on 16 vCPUs (Intel Xeon).", "HISS single point with a search for lower states in our DFT code, 4 runs (255 to 256 atoms): 48 to 53 s each on one H100.", "HISS single point with a search for lower states in our DFT code (255 atoms): 512 s on 32 vCPUs (AMD EPYC).", "HISS single point with a search for lower states in our DFT code (254 atoms): 68 s on one H200.", "RPBE single point with a search for lower states in our DFT code (256 atoms): 12 s on one H100.", "RPBE single point with a search for lower states in our DFT code, 5 runs (254 to 256 atoms): 106 to 241 s each on 16 vCPUs (AMD EPYC, Intel Xeon).", "r²SCAN+rVV10 single point with a search for lower states in our DFT code, 6 runs (254 to 256 atoms): 97 to 331 s each on 16 vCPUs (AMD EPYC, Intel Xeon).", "LC-ωPBE single point with a search for lower states in our DFT code, 4 runs (255 to 256 atoms): 71 to 287 s each on one H100.", "LC-ωPBE single point with a search for lower states in our DFT code, 2 runs (254 to 255 atoms): 66 to 68 s each on one H200.", "r²SCAN displacements of hydrogen in our DFT code, 3 runs (256 atoms): 543 to 1,166 s each on 16 vCPUs (AMD EPYC 9755, Intel Xeon)."]}